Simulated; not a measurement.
{"formula": "Cs3PtO4", "space_group": "I4/mmm", "property": "band gap", "method": {"name": "HSE06, without phonons or spin–orbit coupling", "program": "dft", "known_error": "In our one test on a magnet of a 4d or 5d metal HSE06's gap was about 2 eV wider than the measured one, and in 44 magnetic insulators of 3d metals it missed by 0.7 eV on average."}, "notes": ["Whether the gap is direct is judged in the zone of the magnetic cell, which is twice as large as the crystal's primitive cell and folds its bands.", "Spin–orbit coupling, which is left out, may change this gap.", "The remaining notes are on the crystal's structure and ground state.", "The magnetic orders were compared without spin–orbit coupling, which is strong on Pt, and can change which is lowest.", "r²SCAN can choose the wrong magnetic order, or give one to a crystal that really has none."], "values": {"band_gap_eV": 2.06, "gap_type": "indirect, but nearly direct", "least_direct_gap_eV": 2.08, "band_gap_with_spin_orbit_eV": null, "sizes_of_the_largest_moments_within_atomic_spheres_μB": {"Pt": 0.9, "O": 0.4}}, "structure": {"cell": {"a": 6.858, "c": 7.839}, "sites": [["Cs", "2a", 0, 0, 0], ["Cs", "4d", 0, 0.5, 0.25], ["Pt", "2b", 0, 0, 0.5], ["O", "8h", 0.3055, 0.3055, 0]], "relaxed_in": "r²SCAN", "starting_structure": "a calculated one from the Alexandria database"}, "ground_state": {"method": "r²SCAN", "program": "dft", "energy_above_hull_meV_per_atom": 0, "band_gap_eV": 0.88, "band_gap_with_spin_orbit_eV": 0.79, "magnetic_order": "antiferromagnetic"}, "notes_on_the_results": {"notes": ["HSE06 with spin–orbit coupling isn't set up here for magnets. The change that the coupling makes in r²SCAN would leave a gap of 1.97 eV, but what it does to this partly filled shell there needn't hold in HSE06."]}, "run_times": {"this_property": ["HSE06 single point with band energies (16 atoms, 3×3×3 k-mesh, bands at 6 k-points, spin-polarised): 24 s on 16 vCPUs (AMD EPYC)."]}}